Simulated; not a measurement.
{"formula": "MgPd2", "space_group": "Pnma", "property": "phonon-limited electrical resistivity", "method": {"name": "Harmonic phonons and their coupling to the electrons by linear response in r²SCAN, without spin–orbit coupling, and then the Boltzmann equation, whose result our own script scales to the converged plasma energy", "program": "dft", "known_error": "In our tests it gave 0.35 to 1.6 times the measured resistivities of 37 compounds, and typically 0.85 times."}, "notes": ["The mesh of phonons stands for a supercell 12 Å wide. The electrons' smearing of 0.4 eV, with which the phonons were calculated, can hide a weak charge-density wave. For the sums over the Fermi surface, the phonons and their coupling were interpolated onto a much denser mesh.", "The resistivity that is given without an axis is the inverse of the conductivity's mean over directions, the mean free path is a mean too, and the plasma energy a root mean square.", "In our tests on 20 superconductors, λ in r²SCAN was typically 1.5 times the value inferred from experiment."], "values": {"resistivity_300K_microohm_cm": 4.9, "resistivity_by_axis_300K_microohm_cm": {"a": 4.1, "b": 7.4, "c": 4.2}, "resistivity_rise_300K_percent_per_K": 0.36, "resistivity_77K_microohm_cm": 0.85, "resistivity_of_8nm_wire_along_best_of_three_axes_300K_microohm_cm": 15, "current_weighted_mean_free_path_300K_nm": 39, "drude_lifetime_300K_fs": 46, "electronic_thermal_conductivity_by_wiedemann_franz_300K_W_per_m_K": 150, "plasma_energy_eV": 4.7, "plasma_energy_by_axis_eV": {"a": 5.1, "b": 3.8, "c": 5.0}, "root_mean_square_fermi_speed_1e6_m_per_s": 0.79, "states_of_both_spins_at_fermi_level_per_eV_per_atom": 0.2, "electron_phonon_coupling_lambda": 0.09, "transport_electron_phonon_coupling": 0.09, "phonon_energy_below_which_half_of_the_transport_coupling_lies_meV": 14, "phonon_energy_below_which_half_of_the_resistivity_at_77K_lies_meV": 12}, "structure": {"cell": {"a": 5.47, "b": 4.146, "c": 8.089}, "sites": [["Mg", "4c", 0.1664, 0.25, 0.0979], ["Pd", "4c", 0.0694, 0.25, 0.7643], ["Pd", "4c", 0.1571, 0.25, 0.4272]], "relaxed_in": "r²SCAN", "starting_structure": "a calculated one from the Materials Project"}, "ground_state": {"method": "r²SCAN", "program": "dft", "energy_above_hull_meV_per_atom": 0, "magnetic_order": "none"}, "notes_on_the_results": {"notes": ["In μΩ cm, the resistivity is 1207 times the transport coupling, λ_tr, over the square of the plasma energy in eV, times 0.96 for how fully 300 K excites the phonons, and times 0.99 for the rest: the current favours the states that scatter least, and the bands change within kT of the Fermi level. The rise with temperature and the value at 77 K are by Ziman's formula, which at 77 K lay 10 to 80% above the full Boltzmann equation in our tests.", "The wire is a square one along a, the best of three directions at right angles, whose walls scatter every electron diffusely. Wires in other directions may differ: in our two tests on cubic metals, they gave up to 7% more in NiAl, and about twice as much in ReO₃.", "The mean free path isn't scaled to the converged plasma energy, and its convergence with the mesh for the Fermi surface wasn't checked. With an eighth of the points on the mesh for the Fermi surface, the resistivity comes out 3% higher, and changes by up to 4% along single directions, and the wire's differs by 1%. The full mesh's density of states is within 3% of the converged one. The phonons' own mesh wasn't refined. At q = (0, 0, 0.5), q = (0, 0.5, 0.5), q = (0.5, 0, 0.5) and q = (0.5, 0.5, 0.5) in the reciprocal axes of the cell that is given, where a distortion would double the primitive cell, the phonons are merely interpolated, so an instability there could be missed."]}, "run_times": {"this_property": ["r²SCAN single point, 2 runs (12 atoms): 8 s (48 k-points) and 25 s (490 k-points) on 4 vCPUs (Intel Xeon 6975P-C).", "r²SCAN relaxation (12 atoms, 210 k-points, 5 steps): 25 s on 4 vCPUs (Intel Xeon Platinum 8488C).", "r²SCAN DFPT electron–phonon coupling with its ground state, Boltzmann resistivity and Eliashberg equations (12 atoms, 216 k-points, 8-point q-mesh, 4,096-point fine k- and q-mesh): 51 min on 60 vCPUs (Intel Xeon).", "Together these used 51 vCPU-hours."]}}